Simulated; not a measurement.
{"formula": "Ni14GeSi", "space_group": "P4/mmm", "property": "magnetocrystalline anisotropy and orbital moments", "method": {"name": "r²SCAN with spin–orbit coupling, in the projected form, by second variation, summed by tetrahedra, without the spins' canting", "program": "dft", "known_error": "On 20 ferromagnetic metals in our tests, given their measured structures and orders, it had the measured easy direction for 16 and the anisotropy constant within a factor of two for 10, but another order can reverse its sign. r²SCAN has no unique form for spins that can tilt. On 60 random magnets with small cells, in the DFT code but with smearing, older PAW data and coarser k-meshes, the spin–orbit part in its multicollinear form, which we trust less, differed from the projected form's by a median of 21%, and had the other sign for 6."}, "notes": ["The anisotropy is for 0 K, and includes the dipolar energy. We haven't tested the orbital moments against measurements.", "An element's sites are numbered as they come in the structure.", "The remaining notes are on the crystal's structure and ground state.", "r²SCAN can give a metal moments that are too large, or that the real one lacks, and can choose the wrong order."], "values": {"anisotropy_constant_MJ_per_m3": -0.21, "anisotropy_energy_meV_per_magnetic_atom": -0.018, "easy_plane_at_right_angles_to": "c", "direction_is_clear_of_the_k_point_error": true, "field_that_turns_it_out_of_the_plane_T": 0.97, "spin_magnetisation_T": 0.53, "orbital_moments_μB": {"spins along c": {"Ni1": 0.073, "Ni2": 0.073, "Ni3": 0.014, "Ni4": 0.047, "Ni5": 0.036}, "spins along a": {"Ni1": 0.085, "Ni2": 0.081, "Ni3": 0.02, "Ni4": 0.05, "Ni5": 0.031}}}, "structure": {"cell": {"a": 4.959, "c": 6.935}, "sites": [["Ni", "1a", 0, 0, 0], ["Ni", "1c", 0.5, 0.5, 0], ["Ni", "2e", 0, 0.5, 0.5], ["Ni", "2f", 0, 0.5, 0], ["Ni", "8r", 0.2524, 0.2524, 0.2489], ["Ge", "1b", 0, 0, 0.5], ["Si", "1d", 0.5, 0.5, 0.5]], "relaxed_in": "r²SCAN", "starting_structure": "a calculated one from the Alexandria database"}, "ground_state": {"method": "r²SCAN", "program": "dft", "energy_above_hull_meV_per_atom": 39, "magnetic_order": "ferromagnetic"}, "notes_on_the_results": {"notes": ["Spin–orbit coupling is added to the collinear state by second variation. In r²SCAN the spin moments within atomic spheres are Ni1 0.87, Ni2 0.90, Ni3 0.33, Ni4 0.79, Ni5 0.56 μB. The magnetic atoms are taken to be those of Ni1, Ni2, Ni4 and Ni5.", "The spins lie in the plane at right angles to c. Along c they cost 0.0182 meV per magnetic atom more, so K = −0.205 MJ/m³, to within about 0.096 from the k-points and how they are summed.", "In meV per magnetic atom, the energy along a less that along c is made of +0.0004 from spin–orbit coupling in second variation with smearing, −0.0170 from removing the smearing and −0.0016 from the dipolar fields between the atoms (without a sample's shape). Half the change in each element's spin–orbit energy is Ni +0.0002, Ge +0.0010, Si +0.0001. That splits what two elements cause together equally between them, and would add up to the first part if second order were exact. Here the shares add up to +0.0013, which is far from it, so they are at best a rough guide to which element causes the anisotropy.", "Orbital moments are means over a site's atoms, projected on orthogonalised (Löwdin) atomic orbitals, in second variation, and positive where parallel to the atom's spin.", "As a magnet it has no easy axis, and so no magnetic hardness.", "The dipolar part is summed over the spin density of the run without spin–orbit coupling. It leaves out each atom's field on itself, taking an atom to be all the points that lie nearest to it.", "In its projected form, r²SCAN sees the spin density only along the direction that is being tested, so a tilt of the spins away from that direction has no exchange field. Symmetry lets the spins cant when they lie along some of these directions. The projected form leaves out the energy of that canting, which can exceed the whole anisotropy, and reverse its sign.", "By the DFT code's own check, second variation's spin–orbit part may be off even in sign, through terms of higher order in the coupling or too coarse a k-mesh.", "By the DFT code's own check, the state without spin–orbit coupling may be unstable. No lower one was sought, and it could have another anisotropy.", "The finest k-mesh has 5,832 points. The directions' energies are summed on it by tetrahedra, which have no smearing but converge more slowly with the k-mesh. The density, the spin and orbital moments and the elements' shares have a Gaussian smearing of 0.1 eV. The PAW data and the cutoff, of 528 eV, are the defaults of the DFT code."]}, "run_times": {"this_property": ["r²SCAN single point (16 atoms, 216 k-points, spin-polarised): 35 s on 4 vCPUs (Intel Xeon).", "NumPy and SciPy, dipolar sum over the spin density: 10 s on 4 vCPUs (Intel Xeon).", "r²SCAN single point with force-theorem magnetic anisotropy, continued from the converged state, 2 runs (16 atoms, 216 k-points, spin-polarised): 5.9 min (1,728-point k-mesh for the non-self-consistent bands) and 12 min (5,832-point k-mesh for the non-self-consistent bands) on 4 vCPUs (Intel Xeon).", "Together these used 73 vCPU-minutes."]}}